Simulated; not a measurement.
{"formula": "Sr2SiSe4", "space_group": "Ama2", "property": "phonon spectrum", "method": {"name": "harmonic phonons by finite displacements in r²SCAN+rVV10", "program": "The DFT code for the forces and phonopy 4.13 for the dynamical matrices, with our own scripts for the force constants, their interpolation and the sums", "known_error": "In our tests of r²SCAN on insulators without moments, the highest optical frequency at Γ, without any longitudinal shift, was typically 1.3% from the measured one (91 crystals) and the entropy at 298 K 1.2% (62), with nine in ten within about 6 and 4%, but one soft polar mode was 30% too low. Those tests had phonopy's usual interpolation, and not this one, which hasn't been tested against measurement. It's least sure for the softest sound waves, which it can make too stiff or too soft, and so for the displacements, above all in layers, chains or molecules."}, "notes": ["The force constants are from frozen waves at 6 distinct wavevectors, on a superlattice that is at least 12 Å across.", "The LO–TO splitting is from Born charges and ε∞ found by perturbation theory with r²SCAN.", "The optical frequencies at Γ are without the shift of the longitudinal modes.", "The sums over the modes are given whether or not the crystal survives to each temperature, and leave out anharmonicity and thermal expansion.", "An instability between the calculated wavevectors could be missed, as could a weak one to a uniform strain.", "The Debye temperature is that of a Debye spectrum with the same mean frequency, and can lie far from the usual one, which rests on the sound waves.", "Wavevectors q are in the reciprocal axes of the conventional cell. After ≡ comes the shortest equivalent one.", "The remaining notes are on the crystal's structure and ground state.", "The gap in r²SCAN+rVV10 is typically 20 to 30% too narrow, by our tests."], "structure": {"cell": {"a": 10.167, "b": 10.503, "c": 7.4}, "sites": [["Sr", "4a", 0, 0, 0], ["Sr", "4b", 0.25, 0.1908, 0.4417], ["Si", "4b", 0.25, 0.2733, 0.9589], ["Se", "4b", 0.25, 0.0815, 0.8123], ["Se", "4b", 0.25, 0.4267, 0.7387], ["Se", "8c", 0.0653, 0.2844, 0.1328]], "relaxed_in": "r²SCAN+rVV10", "starting_structure": "a calculated one, made by putting other elements into a structure from the Materials Project or the Crystallography Open Database and relaxing it with the learned potential PET-OMat"}, "values": {"has_imaginary_modes": false, "highest_frequency_cm-1": 435, "optical_frequencies_at_gamma_cm-1": [41, 51, 52, 55, 63, 67, 74, 80, 87, 97, 98, 100, 107, 110, 113, 120, 121, 131, 136, 137, 142, 142, 144, 147, 147, 158, 159, 163, 186, 194, 198, 218, 222, 397, 402, 409, 414, 424, 428], "highest_longitudinal_frequency_at_gamma_cm-1": 435, "frequencies_at_zone_boundary_cm-1": {"q = (0, 1/2, 1/2)": [25, 31, 42, 51, 53, 63, 63, 71, 76, 80, 86, 87, 89, 96, 98, 110, 111, 114, 116, 118, 121, 123, 129, 140, 143, 150, 152, 157, 166, 166, 170, 183, 192, 197, 220, 220, 406, 409, 419, 422, 425, 432], "q = (1/2, 1/2, 1/2)": [28, 37, 44, 47, 56, 62, 63, 68, 70, 81, 85, 93, 93, 94, 105, 105, 112, 114, 117, 117, 124, 125, 128, 136, 144, 145, 151, 154, 165, 168, 178, 180, 190, 197, 220, 220, 406, 408, 417, 422, 428, 428], "q = (0, 0, 1) ≡ (0, 1, 0)": [31, 35, 41, 53, 60, 61, 71, 72, 77, 80, 86, 87, 90, 97, 104, 106, 109, 115, 118, 122, 124, 126, 135, 140, 145, 145, 150, 153, 157, 166, 171, 181, 188, 193, 219, 220, 416, 416, 419, 423, 432, 433], "q = (1/2, 0, 0)": [31, 31, 35, 35, 46, 46, 66, 66, 72, 72, 76, 76, 89, 89, 112, 112, 116, 116, 118, 118, 133, 133, 138, 138, 143, 143, 145, 145, 158, 158, 184, 184, 200, 200, 220, 220, 399, 399, 418, 418, 430, 430], "q = (1/2, 0, 1) ≡ (1/2, 1, 0)": [38, 38, 48, 48, 55, 55, 71, 71, 78, 78, 87, 87, 94, 94, 106, 106, 111, 111, 117, 117, 125, 125, 144, 144, 144, 144, 155, 155, 157, 157, 176, 176, 191, 191, 220, 220, 418, 418, 425, 425, 427, 427]}, "dispersion_cm-1": {"(ζ, 0, 0)": {"ζ = 0": [0, 0, 0, 41, 52, 55, 58, 63, 67, 74, 80, 87, 97, 98, 100, 107, 113, 120, 121, 123, 131, 136, 137, 142, 142, 144, 147, 147, 158, 159, 163, 194, 198, 203, 218, 222, 397, 402, 414, 424, 428, 429], "ζ = 1/4*": [17, 18, 28, 40, 47, 51, 62, 63, 68, 72, 80, 83, 91, 94, 106, 110, 114, 118, 120, 121, 132, 135, 137, 141, 142, 142, 145, 146, 158, 158, 172, 192, 199, 201, 219, 221, 398, 401, 415, 422, 429, 430], "ζ = 1/2": [31, 31, 35, 35, 46, 46, 66, 66, 72, 72, 76, 76, 89, 89, 112, 112, 116, 116, 118, 118, 133, 133, 138, 138, 143, 143, 145, 145, 158, 158, 184, 184, 200, 200, 220, 220, 399, 399, 418, 418, 430, 430]}, "(0, ζ, 0)": {"ζ = 0": [0, 0, 0, 41, 51, 52, 55, 63, 67, 78, 80, 87, 97, 100, 107, 110, 112, 113, 121, 124, 131, 137, 138, 142, 144, 144, 147, 148, 158, 159, 168, 186, 194, 203, 218, 222, 402, 409, 414, 416, 425, 428], "ζ = 1/2*": [30, 31, 34, 45, 53, 56, 60, 63, 69, 74, 81, 92, 93, 105, 106, 110, 113, 114, 117, 123, 129, 129, 137, 139, 143, 147, 149, 156, 158, 161, 164, 184, 191, 199, 219, 221, 411, 412, 416, 419, 428, 430], "ζ = 1": [31, 35, 41, 53, 60, 61, 71, 72, 77, 80, 86, 87, 90, 97, 104, 106, 109, 115, 118, 122, 124, 126, 135, 140, 145, 145, 150, 153, 157, 166, 171, 181, 188, 193, 219, 220, 416, 416, 419, 423, 432, 433]}, "(0, 0, ζ)": {"ζ = 0": [0, 0, 0, 41, 51, 52, 56, 63, 68, 74, 80, 94, 97, 98, 100, 107, 110, 113, 120, 123, 131, 136, 140, 142, 142, 144, 147, 150, 159, 161, 163, 186, 198, 211, 218, 222, 397, 402, 409, 424, 428, 435], "ζ = 1/2*": [32, 35, 42, 51, 56, 58, 70, 74, 77, 80, 83, 84, 90, 96, 99, 106, 110, 114, 114, 117, 122, 127, 129, 139, 145, 147, 150, 158, 165, 166, 170, 183, 195, 196, 220, 220, 408, 408, 420, 421, 424, 433], "ζ = 1": [31, 35, 41, 53, 60, 61, 71, 72, 77, 80, 86, 87, 90, 97, 104, 106, 109, 115, 118, 122, 124, 126, 135, 140, 145, 145, 150, 153, 157, 166, 171, 181, 188, 193, 219, 220, 416, 416, 419, 423, 432, 433]}}, "density_of_states": {"bin_width_cm-1": 25, "percent_of_modes": [0, 9, 12, 12, 16, 14, 10, 7, 5, 0, 0, 0, 0, 0, 0, 0, 10, 5]}, "mean_frequency_cm-1": 160, "mean_frequency_by_element_cm-1": {"Sr": 103, "Si": 369, "Se": 136}, "debye_temperature_of_the_mean_frequency_K": 307, "widest_gap_cm-1": 175, "branch_groups": [{"branches": 34, "range_cm-1": [0, 211], "kinetic_energy_percent": {"Se": 62, "Sr": 35}}, {"branches": 2, "range_cm-1": [218, 222], "kinetic_energy_percent": {"Se": 99}}, {"branches": 6, "range_cm-1": [397, 435], "kinetic_energy_percent": {"Si": 84, "Se": 15}}], "zero_point_energy_meV_per_atom": 29.8, "vibrational_free_energy_meV_per_atom": {"50 K": 29, "100 K": 23, "200 K": -1, "298 K": -35, "600 K": -183, "1000 K": -439}, "vibrational_entropy_J_per_K_mol_atoms": {"50 K": 6.1, "100 K": 15.5, "200 K": 29.1, "298 K": 38.1, "600 K": 54.9, "1000 K": 67.5}, "isochoric_heat_capacity_J_per_K_mol_atoms": {"50 K": 9.9, "100 K": 17.0, "200 K": 21.7, "298 K": 23.3, "600 K": 24.5, "1000 K": 24.8}, "isochoric_specific_heat_at_298_K_J_per_g_K": 0.314, "mean_on_site_force_constant_N_per_m": {"Sr": 68, "Si": 248, "Se": 113}, "rms_displacement_along_one_axis_at_298_K_Å": {"Sr": 0.139, "Si": 0.101, "Se": 0.116}, "rms_displacement_along_one_axis_at_0_K_Å": {"Sr": 0.05, "Si": 0.049, "Se": 0.046}, "rms_displacement_by_axis_at_298_K_Å": {"Sr": {"a": 0.15, "b": 0.129, "c": 0.137}, "Si": {"a": 0.099, "b": 0.105, "c": 0.098}, "Se": {"a": 0.116, "b": 0.118, "c": 0.114}}}, "ground_state": {"method": "r²SCAN+rVV10", "program": "dft", "energy_above_hull_meV_per_atom": 10, "magnetic_order": "none"}, "notes_on_the_results": {"notes": ["For the interpolation, each force constant, apart from the dipoles' part, which is summed by Ewald's method, is shared among its pair's periodic images, with weights that fall as the seventh power of their distance, and the shares are then adjusted to meet Born and Huang's conditions of rotational invariance and zero stress. That leaves the modes at the superlattice's own wavevectors as they were calculated.", "The zone's boundary is listed only where a wave doubles the cell. The softest mode there has 66% of its kinetic energy on Sr and 34% on Se. Sr moves furthest.", "The dispersion's lines are in the reciprocal axes of the conventional cell, and run from Γ up to the wave that doubles the primitive cell. A point with * is interpolated, which is least sure for the lowest branches, and can make a real mode imaginary, or an imaginary one real. At ζ = 0 the longitudinal modes have their shift for that direction.", "The remaining notes are on the crystal's structure and ground state.", "The crystal lies 10 meV per atom above another structure of this formula, one from our own calculations in space group P2_1."]}, "run_times": {"this_property": ["r²SCAN+rVV10 single point (14 atoms, 64 k-points): 34 s on 4 vCPUs (AMD EPYC).", "r²SCAN+rVV10 single point, 107 runs: from 12 s (14 atoms, 64 k-points) to 39 s (28 atoms, 32 k-points) on 16 vCPUs (AMD EPYC), summing to 50 min.", "r²SCAN DFPT permittivity and Born charges with their ground state (14 atoms, 48 k-points, further k-points of its own for the field's response): 27 s on 16 vCPUs (AMD EPYC).", "phonopy, phonon spectrum and thermal properties from given force constants (14 atoms): 2 s on 4 vCPUs (AMD EPYC).", "phonopy, phonon spectrum and thermal properties from given force constants (14 atoms): 8 s on 1 vCPU (Intel Xeon).", "phonopy, phonon density of states from given force constants (14 atoms): 2 s on 1 vCPU (Intel Xeon).", "phonopy, phonon dispersion from given force constants (14 atoms): 1 s on 1 vCPU (Intel Xeon).", "Together these used 13 vCPU-hours."]}}